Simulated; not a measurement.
{"formula": "Fe3Ir", "space_group": "Immm", "property": "magnetic moments under pressure", "method": {"name": "r²SCAN, from cells of slightly less and more volume with the shape and atoms relaxed, at 0 K", "program": "dft", "known_error": "In our tests of r²SCAN on three strongly magnetic metals, the net moment's fall with pressure was within 12% of the measured one in two of them, but three times too small in YFe₂, and in 29 crystals whose d ln m/d ln V was 1 or more, another meta-GGA found no magnetic order in half, and typically differed by a factor of two in the rest."}, "notes": ["The values leave out spin–orbit coupling.", "The remaining notes are on the crystal's structure and ground state.", "r²SCAN puts the magnetic metals Cr, Fe and Co too low in energy beside many of their compounds, so one that has been made can seem unstable, most of all where that element is among its competing phases.", "The magnetic orders were compared without spin–orbit coupling, which is strong on Ir, and can change which is lowest.", "r²SCAN can give a metal moments that are too large, or that the real one lacks, and can choose the wrong order."], "structure": {"cell": {"a": 2.918, "b": 4.172, "c": 8.342}, "sites": [["Fe", "2a", 0, 0, 0], ["Fe", "4j", 0.5, 0, 0.2464], ["Ir", "2c", 0.5, 0.5, 0]], "relaxed_in": "r²SCAN", "starting_structure": "a calculated one from the Alexandria database"}, "values": {"log_moment_slope_with_log_volume": 0.49, "hydrostatic_bulk_modulus_GPa": 212}, "ground_state": {"method": "r²SCAN", "program": "dft", "energy_above_hull_meV_per_atom": 7, "magnetic_order": "ferromagnetic"}, "notes_on_the_results": {"notes": ["With 2% less and more volume (steps of 0.02 in ln V), and the shape and atoms relaxed, in the same magnetic order, the pressure changes by +4.43 and −4.04 GPa, which is a bulk modulus of 212 GPa. Each 1% of volume changes a by 0.32%, b by 0.32% and c by 0.36%.", "The integral of the spin density's size, which is 2.58 μB per atom, changes by −0.99% when squeezed and by +0.97% when stretched, so d ln m/d ln V is 0.49. The net moment changes by −0.072 and +0.068 μB per formula unit.", "The remaining notes are on the crystal's structure and ground state.", "The crystal lies 7 meV per atom above another structure of this formula, one built by analogy with a form of Fe₃Co, in space group P4/mmm."]}, "run_times": {"this_property": ["r²SCAN relaxation in a fixed cell, 6 runs (4 atoms, 4,096 k-points, spin-polarised): from 19 s (1 step) to 28 s (3 steps) on 16 vCPUs (AMD EPYC), summing to 2.2 min."]}}